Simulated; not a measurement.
{"formula": "La3Au4Si2", "space_group": "C2/m", "property": "electric field gradients and quadrupole couplings", "method": {"name": "r²SCAN", "program": "dft", "known_error": "These runs use's own PAW data, which differ from the ground state's."}, "notes": ["The gradients are for atoms at rest. Vzz is the tensor's principal value of largest size. A coupling is the size of eQVzz/h, for the isotope's tabulated quadrupole moment Q (Stone, IAEA, INDC(NDS)-0833, 2021). A site's number counts its element's sites in the structure's order.", "Spin–orbit coupling is left out, which can move the gradients at and beside Au. In our tests it moved some heavy elements' by next to nothing, and Bi's in Bi₂Se₃ by over half."], "caution": "Some of these results are doubtful; see the notes after them.", "values": {"sites": {"La1": {"Vzz_1e21_V_per_m2": 6.14, "asymmetry": 0.29, "isotope": "139La", "quadrupole_coupling_size_MHz": 30.6, "highest_NQR_line_MHz": 6.5}, "La2": {"Vzz_1e21_V_per_m2": -4.49, "asymmetry": 0.92, "isotope": "139La", "quadrupole_coupling_size_MHz": 22.4, "highest_NQR_line_MHz": 4.36}, "Au1": {"Vzz_1e21_V_per_m2": 50.6, "asymmetry": 0.24, "Vzz_axis": "at 90° to its shortest bond (to Si)", "isotope": "197Au", "quadrupole_coupling_size_MHz": 670, "highest_NQR_line_MHz": 338}, "Au2": {"Vzz_1e21_V_per_m2": 46.3, "asymmetry": 0.62, "Vzz_axis": "at 89° to its shortest bond (to Si)", "isotope": "197Au", "quadrupole_coupling_size_MHz": 612, "highest_NQR_line_MHz": 325}, "Si": {"Vzz_1e21_V_per_m2": -1.15, "asymmetry": 0.43}}}, "structure": {"cell": {"a": 11.298, "b": 4.454, "c": 8.895, "beta": 107.53}, "sites": [["La", "2a", 0, 0, 0], ["La", "4i", 0.3357, 0, 0.3369], ["Au", "4i", 0.0589, 0, 0.3807], ["Au", "4i", 0.286, 0, 0.9302], ["Si", "4i", 0.3937, 0, 0.7195]], "relaxed_in": "r²SCAN", "starting_structure": "a calculated one from the Alexandria database"}, "ground_state": {"method": "r²SCAN", "program": "dft", "energy_above_hull_meV_per_atom": 6, "magnetic_order": "none"}, "notes_on_the_results": {"notes": ["By Löwdin's projections in the DFT code, Au1's d orbitals hold 9.55 electrons, and dxy + dx²−y² − (dxz + dyz)/2 − dz² is −0.06, with z along the axis of Vzz; Au2's d orbitals hold 9.60 electrons, and dxy + dx²−y² − (dxz + dyz)/2 − dz² is −0.03, with z along the axis of Vzz. These counts move charge from anions to cations, so they compare only between sites with like neighbours, and to about 0.03 electron. A positive imbalance makes Vzz more positive, but uneven p orbitals, which aren't counted, often outweigh it.", "The gradient at Au1 and Au2 is less sure than the known error says. Those of linear gold(I) were 11 to 38% too small, and those of square-planar gold(III) up to 1.9 mm/s off, most of all where the measured one is near zero.", "At La1, La2 and Si, a coarser mesh of k-points may change the gradient by up to a quarter, or by 0.04 × 10²¹ V/m² where it is small.", "Where the asymmetry is near 1, Vzz's sign and axis say little."]}, "run_times": {"this_property": ["r²SCAN single point with electric field gradients (9 atoms, 1,920 k-points): 48 s on 16 vCPUs (Intel Xeon).", "r²SCAN single point with electric field gradients on a coarser k-mesh as a check (9 atoms, 972 k-points): 3.1 min on 4 vCPUs (Intel Xeon).", "r²SCAN single point (9 atoms, 480 k-points): 21 s on 16 vCPUs (Intel Xeon).", "Together these used 31 vCPU-minutes."]}}